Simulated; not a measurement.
{"formula": "Sr2Ca3Pd2", "space_group": "C2/m", "property": "optical response and colour of a metal", "method": {"name": "r²SCAN", "program": "dft", "known_error": "In our tests on 21 metals, its reflectance near 633 nm missed the measured one by 4 percentage points in the median, but by 19 to 28 in copper, TiN and AuAl₂, and in an earlier test by 38 in VN."}, "notes": ["The spectrum is that of independent particles, without local fields or spin–orbit coupling. The free electrons' damping isn't calculated, but taken as 0.1 eV. The transitions between bands are smeared by 0.1 eV, and their lifetimes, which would smooth peaks and dips, are left out.", "A reflectance is a flat surface's at normal incidence, and the colour is that of its mirror reflection in daylight. They and ε are means over polarisations. The film is free-standing and has that mean ε, and the sunlight is AM1.5G. The sphere is far smaller than the wavelength, and a value for a range is a mean over photon energy.", "The lowest plasmon is taken as the first energy at which ε₁ rises through zero with an ε₂ under 2, or under 5 if that zero is sharp. The strongest peak of energy loss can lie far higher."], "values": {"unscreened_plasma_energy_of_free_electrons_eV": 2.44, "least_unscreened_plasma_energy_over_polarisations_eV": 2.21, "polarisation_of_plasmon_and_onset": "in the direction in which the crystal conducts best", "lowest_plasmon_eV": 6.37, "interband_onset_eV": null, "reflectance_percent": {"450 nm": 42, "550 nm": 62, "633 nm": 67, "650 nm": 68}, "permittivity_at_633_nm": {"ε1": -8.4, "ε2": 7.8}, "interband_ε2": {"0.5 eV": 77, "0.75 eV": 46, "1 eV": 35, "1.25 eV": 24, "1.5 eV": 16, "2 eV": 7.3, "3 eV": 4.5, "5 eV": 2.7}, "plasmonic_quality_−ε1/ε2_at_633_nm": 1.1, "colour_CIELAB": {"L*": 83, "a*": -1, "b*": 18, "C*": 18}, "sunlight_absorbed_by_an_opaque_piece_percent": 37, "daylight_through_a_10_nm_film_percent": 53, "width_of_hyperbolic_range_eV": 0.0, "absorption_of_a_small_sphere_in_water_um2_per_um3": {"400 to 700 nm": 45, "700 to 1350 nm": 6.0}, "mean_interband_ε2_from_800_to_2500_nm": 36}, "structure": {"cell": {"a": 12.914, "b": 4.202, "c": 9.302, "beta": 114.77}, "sites": [["Sr", "4i", 0.3358, 0, 0.1999], ["Ca", "2a", 0, 0, 0], ["Ca", "4i", 0.1283, 0, 0.4273], ["Pd", "4i", 0.3352, 0, 0.7718]], "relaxed_in": "r²SCAN", "starting_structure": "a calculated one from the Alexandria database"}, "ground_state": {"method": "r²SCAN", "program": "dft", "energy_above_hull_meV_per_atom": 23, "magnetic_order": "none"}, "notes_on_the_results": {"notes": ["The free electrons' plasma energy is 2.44 eV (2.6 along b, 2.5 perpendicular to the bc plane and 2.2 along c). The plasmon is given for light polarised in the direction in which the crystal conducts best. That polarisation's ε₁ first rises through zero at 0.37 eV, but with an ε₂ of 86 that is too damped to count as a plasmon. The lowest zero that is sharp, or has little loss, is the plasmon at 6.37 eV.", "Up to 8 eV, the mean ε₂ of the transitions between bands has a local peak of 5.2 at 3.6 eV. For light polarised in the direction in which the crystal conducts best, the ε₂ of the transitions between bands is already over 1 at 0.3 eV, the lowest energy that is looked at, so no onset is given. A clear window, in which it stays under 1 just above the plasmon, is looked for only where the plasmon lies under 5 eV.", "At 633 nm, depending on the polarisation, the reflectance runs from 64 to 70%, a contrast of 7 points by the unrounded values.", "Between 0.5 and 5 eV, a small sphere of it in water absorbs with its most prominent peak at 4.10 eV, where its cross-section for each volume is 114 μm² per μm³ and ε is −2.2 + 2.5i for the polarisation that absorbs most. The sphere's plasmon needs ε₁ near −3.5 and a small ε₂.", "From 6.79 eV to 7.53 eV, ε₁ is negative for one polarisation and positive for another, and that is the widest of several such stretches. But to count as hyperbolic it has to be larger in size than ε₂ in both, and no such range is 0.05 eV wide. Within that stretch it comes nearest at 7.27 eV, where ε is −0.25 + 1.7i at 52° from a and 0.36 + 2.5i along b."]}, "run_times": {"this_property": ["r²SCAN single point with independent-particle optics (7 atoms, 288 k-points, 141 bands, k·p interpolation between the k-points): 2.8 min on 4 vCPUs (AMD EPYC)."]}}